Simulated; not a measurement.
{"series": "Wet etching by Br₂, as an oxidant, with 3 further water molecules: Si(SiH₃)–SiH₃, with H or F on the centre", "what_changes": "the number of F groups on the centre", "about": "These values are gathered from the members' own records, and the series may have further members that aren't given here. A pair of members is compared in the methods that have both. The methods disagree on it if two put it in opposite orders, each by more than any stated margin, and it's otherwise too close to tell if one is within that margin. Signs are counted likewise. A percentage is null where the mean size is within the margin. Agreement between methods doesn't show that they're right.", "quantities": [{"quantity": "the free-energy barrier at 25 °C, in kJ/mol, as the largest rise from the separate reactants, their complex or an intermediate", "methods_and_checks": ["Each cluster is a free molecule, whose name gives the bond that breaks after a dash, or as atoms 1 and 2 of its SMILES, and one step's rate isn't a film's etch rate. The functionals' values are def2-TZVPD single points by PySCF 2.15.1, in SMD water unless another continuum is named, on B3LYP-D4's structures, which a learned potential proposed, and with B3LYP-D4's vibrations. Any CCSD(T) is Psi4 1.11's DLPNO, with MP2's correction to the basis limit and ωB97M-V's solvation. The separate reactants are the cluster alone, and the etchant with its waters, each at 1 mol/L but for water, which is pure. Every method's barrier is along the path whose top is the lowest found by ωB97M-V, though it may start from a minimum beside that path, and every method's highest free energy is on that same path, which needn't be the lowest by the other methods. These calculations missed their check against measurements. ωB97M-V's barriers are 13 kJ/mol (17%) off on average for molecules in water, and order 49 of 53 clearly different pairs rightly, but its differences are about as far off as the measured ones are large. Against films' etch rates it's 27 kJ/mol (30%) off for Si, Ge and their compounds, and 44 (54%) too low for metals' oxides. It orders only 24 of 35 clear pairs of films rightly, and wrongly makes nitride faster than silica in dilute HF, and Ge slower than Si in H₂O₂.", "The products' complex is the lowest oxidised form that was found, which may lie further steps beyond the last saddle."], "members": [{"member": "SiH₂(SiH₃)–SiH₃", "note": "Oxidation in one step. Its record lists a doubt.", "ωB97M-V": 88.9, "PBE0-D3(BJ)": 61.6, "r²SCAN-D4": 51.8, "LC-ωPBE-D3(BJ)": 98.6, "ωB97M-V in C-PCM": 87.9}, {"member": "Si(SiH₃)F₂–SiH₃", "note": "Oxidation in one step.", "ωB97M-V": 76.9, "PBE0-D3(BJ)": 72.7, "r²SCAN-D4": 63.5, "LC-ωPBE-D3(BJ)": 80.3, "ωB97M-V in C-PCM": 77.9}], "agreement": {"margin": 4.0, "all methods": {"on_each_member's_sign": {"agree": 2, "disagree": 0}, "on_each_pair's_order": {"agree": 0, "disagree": 1}}, "PBE0-D3(BJ) against ωB97M-V": {"on_each_member's_sign": {"agree": 2, "disagree": 0}, "on_each_pair's_order": {"agree": 0, "disagree": 1}, "mean_difference": -15.8, "mean_absolute_difference_as_percent_of_the_mean_size": 19.0, "mean_absolute_difference_in_changes_between_members_as_percent_of_their_mean_size": 192.5}, "r²SCAN-D4 against ωB97M-V": {"on_each_member's_sign": {"agree": 2, "disagree": 0}, "on_each_pair's_order": {"agree": 0, "disagree": 1}, "mean_difference": -25.3, "mean_absolute_difference_as_percent_of_the_mean_size": 30.5, "mean_absolute_difference_in_changes_between_members_as_percent_of_their_mean_size": 197.5}, "LC-ωPBE-D3(BJ) against ωB97M-V": {"on_each_member's_sign": {"agree": 2, "disagree": 0}, "on_each_pair's_order": {"agree": 1, "disagree": 0}, "mean_difference": 6.55, "mean_absolute_difference_as_percent_of_the_mean_size": 7.9, "mean_absolute_difference_in_changes_between_members_as_percent_of_their_mean_size": 52.5}, "ωB97M-V in C-PCM against ωB97M-V": {"on_each_member's_sign": {"agree": 2, "disagree": 0}, "on_each_pair's_order": {"agree": 1, "disagree": 0}, "mean_difference": 0.0, "mean_absolute_difference_as_percent_of_the_mean_size": 1.2, "mean_absolute_difference_in_changes_between_members_as_percent_of_their_mean_size": 16.7}}}, {"quantity": "the path's highest free energy above the separate reactants at 25 °C, in kJ/mol", "methods_and_checks": ["Each cluster is a free molecule, whose name gives the bond that breaks after a dash, or as atoms 1 and 2 of its SMILES, and one step's rate isn't a film's etch rate. The functionals' values are def2-TZVPD single points by PySCF 2.15.1, in SMD water unless another continuum is named, on B3LYP-D4's structures, which a learned potential proposed, and with B3LYP-D4's vibrations. Any CCSD(T) is Psi4 1.11's DLPNO, with MP2's correction to the basis limit and ωB97M-V's solvation. The separate reactants are the cluster alone, and the etchant with its waters, each at 1 mol/L but for water, which is pure. Every method's barrier is along the path whose top is the lowest found by ωB97M-V, though it may start from a minimum beside that path, and every method's highest free energy is on that same path, which needn't be the lowest by the other methods. These calculations missed their check against measurements. ωB97M-V's barriers are 13 kJ/mol (17%) off on average for molecules in water, and order 49 of 53 clearly different pairs rightly, but its differences are about as far off as the measured ones are large. Against films' etch rates it's 27 kJ/mol (30%) off for Si, Ge and their compounds, and 44 (54%) too low for metals' oxides. It orders only 24 of 35 clear pairs of films rightly, and wrongly makes nitride faster than silica in dilute HF, and Ge slower than Si in H₂O₂.", "The products' complex is the lowest oxidised form that was found, which may lie further steps beyond the last saddle."], "members": [{"member": "SiH₂(SiH₃)–SiH₃", "ωB97M-V": 88.9, "PBE0-D3(BJ)": 61.6, "r²SCAN-D4": 51.8, "LC-ωPBE-D3(BJ)": 98.6, "ωB97M-V in C-PCM": 87.9}, {"member": "Si(SiH₃)F₂–SiH₃", "ωB97M-V": 76.9, "PBE0-D3(BJ)": 72.7, "r²SCAN-D4": 63.5, "LC-ωPBE-D3(BJ)": 80.3, "ωB97M-V in C-PCM": 77.9}], "agreement": {"margin": 4.0, "all methods": {"on_each_member's_sign": {"agree": 2, "disagree": 0}, "on_each_pair's_order": {"agree": 0, "disagree": 1}}, "PBE0-D3(BJ) against ωB97M-V": {"on_each_member's_sign": {"agree": 2, "disagree": 0}, "on_each_pair's_order": {"agree": 0, "disagree": 1}, "mean_difference": -15.8, "mean_absolute_difference_as_percent_of_the_mean_size": 19.0, "mean_absolute_difference_in_changes_between_members_as_percent_of_their_mean_size": 192.5}, "r²SCAN-D4 against ωB97M-V": {"on_each_member's_sign": {"agree": 2, "disagree": 0}, "on_each_pair's_order": {"agree": 0, "disagree": 1}, "mean_difference": -25.3, "mean_absolute_difference_as_percent_of_the_mean_size": 30.5, "mean_absolute_difference_in_changes_between_members_as_percent_of_their_mean_size": 197.5}, "LC-ωPBE-D3(BJ) against ωB97M-V": {"on_each_member's_sign": {"agree": 2, "disagree": 0}, "on_each_pair's_order": {"agree": 1, "disagree": 0}, "mean_difference": 6.55, "mean_absolute_difference_as_percent_of_the_mean_size": 7.9, "mean_absolute_difference_in_changes_between_members_as_percent_of_their_mean_size": 52.5}, "ωB97M-V in C-PCM against ωB97M-V": {"on_each_member's_sign": {"agree": 2, "disagree": 0}, "on_each_pair's_order": {"agree": 1, "disagree": 0}, "mean_difference": 0.0, "mean_absolute_difference_as_percent_of_the_mean_size": 1.2, "mean_absolute_difference_in_changes_between_members_as_percent_of_their_mean_size": 16.7}}}, {"quantity": "the free energy of the whole reaction with the neutral reagent, between separate molecules with no explicit water at 25 °C, in kJ/mol", "methods_and_checks": ["Each cluster is a free molecule, whose name gives the bond that breaks after a dash, or as atoms 1 and 2 of its SMILES, and one step's rate isn't a film's etch rate. The functionals' values are def2-TZVPD single points by PySCF 2.15.1, in SMD water unless another continuum is named, on B3LYP-D4's structures, which a learned potential proposed, and with B3LYP-D4's vibrations. Any CCSD(T) is Psi4 1.11's DLPNO, with MP2's correction to the basis limit and ωB97M-V's solvation. The separate reactants are the cluster alone, and the etchant with its waters, each at 1 mol/L but for water, which is pure.", "Against eight measured equilibria, ωB97M-V's net reactions are 28 kJ/mol (109%) too favourable for the four in which HF replaces a borate's OH, and 6 (47%) off on average for the rest."], "members": [{"member": "SiH₂(SiH₃)–SiH₃", "ωB97M-V": -273.4, "PBE0-D3(BJ)": -258.4, "r²SCAN-D4": -264.9, "LC-ωPBE-D3(BJ)": -270.2, "CCSD(T)": -267.9, "ωB97M-V in C-PCM": -270.7}, {"member": "Si(SiH₃)F₂–SiH₃", "ωB97M-V": -298.1, "PBE0-D3(BJ)": -283.1, "r²SCAN-D4": -293.1, "LC-ωPBE-D3(BJ)": -293.8, "CCSD(T)": -293.4, "ωB97M-V in C-PCM": -296.0}], "agreement": {"margin": 4.0, "all methods": {"on_each_member's_sign": {"agree": 2, "disagree": 0}, "on_each_pair's_order": {"agree": 1, "disagree": 0}}, "PBE0-D3(BJ) against ωB97M-V": {"on_each_member's_sign": {"agree": 2, "disagree": 0}, "on_each_pair's_order": {"agree": 1, "disagree": 0}, "mean_difference": 15.0, "mean_absolute_difference_as_percent_of_the_mean_size": 5.2, "mean_absolute_difference_in_changes_between_members_as_percent_of_their_mean_size": 0.0}, "r²SCAN-D4 against ωB97M-V": {"on_each_member's_sign": {"agree": 2, "disagree": 0}, "on_each_pair's_order": {"agree": 1, "disagree": 0}, "mean_difference": 6.75, "mean_absolute_difference_as_percent_of_the_mean_size": 2.4, "mean_absolute_difference_in_changes_between_members_as_percent_of_their_mean_size": 14.2}, "LC-ωPBE-D3(BJ) against ωB97M-V": {"on_each_member's_sign": {"agree": 2, "disagree": 0}, "on_each_pair's_order": {"agree": 1, "disagree": 0}, "mean_difference": 3.75, "mean_absolute_difference_as_percent_of_the_mean_size": 1.3, "mean_absolute_difference_in_changes_between_members_as_percent_of_their_mean_size": 4.5}, "CCSD(T) against ωB97M-V": {"on_each_member's_sign": {"agree": 2, "disagree": 0}, "on_each_pair's_order": {"agree": 1, "disagree": 0}, "mean_difference": 5.1, "mean_absolute_difference_as_percent_of_the_mean_size": 1.8, "mean_absolute_difference_in_changes_between_members_as_percent_of_their_mean_size": 3.2}, "ωB97M-V in C-PCM against ωB97M-V": {"on_each_member's_sign": {"agree": 2, "disagree": 0}, "on_each_pair's_order": {"agree": 1, "disagree": 0}, "mean_difference": 2.4, "mean_absolute_difference_as_percent_of_the_mean_size": 0.8, "mean_absolute_difference_in_changes_between_members_as_percent_of_their_mean_size": 2.4}}}]}